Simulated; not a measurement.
{"series": "Conductors on both sides of 4 atomic planes of Mo(110)", "what_changes": "the conductor, and with it the match of the lattices", "about": "These values are gathered from the members' own records, and the series may have further members that aren't given here. A pair of members is compared in the methods that have both. The methods disagree on it if two put it in opposite orders, each by more than any stated margin, and it's otherwise too close to tell if one is within that margin. Signs are counted likewise. A percentage is null where the mean size is within the margin. Agreement between methods doesn't show that they're right.", "quantities": [{"quantity": "the specific resistance at 300 K, in fΩ m²", "methods_and_checks": [{"for": ["Cu(111)", "Al-terminated CuAl2(110)", "C54 TiSi2(001)", "Ir(111)", "MoSi2(110)", "NiAl(110)", "NiSi(010)", "Rh(111)", "Ru(0001)", "RuAl(110)", "Si-terminated CoSi2(111)", "W(110)"], "about": "Landauer transmission at zero bias between perfect leads, by plane-wave DFT, with every method on one structure. The value is 1/G − (1/G₁ + 1/G₂)/2, where G₁ and G₂ are the ballistic conductances of the two leads alone. This method missed its lab check. On sharp joins of 27 pairs of elemental metals, the main method differed from the resistances measured in cold, mostly sputtered multilayers by a factor of 1.8 on average, with 16 too high, and several off by over threefold. A magnet counted by a quarter of the sum of its two spins' resistances. Without the 4 pairs that mix most in those samples the mean factor was 1.6. Where two pairs' measurements differ by over 75%, it ordered them rightly 83% of the time. Through a layer of h-BN it was many orders of magnitude under the one measurement, whose transferred sheet may not have been in clean contact. We found no usable measurement for a conducting liner, a residue or a compound's join."}, {"for": ["Co(0001)"], "about": "Landauer transmission at zero bias between perfect leads, by plane-wave DFT, with every method on one structure. The value is 1/G − (1/G₁ + 1/G₂)/2, where G₁ and G₂ are the ballistic conductances of the two leads alone. In a magnet each spin's resistance is found alone, and the two are combined in parallel. This method missed its lab check. On sharp joins of 27 pairs of elemental metals, the main method differed from the resistances measured in cold, mostly sputtered multilayers by a factor of 1.8 on average, with 16 too high, and several off by over threefold. A magnet counted by a quarter of the sum of its two spins' resistances. Without the 4 pairs that mix most in those samples the mean factor was 1.6. Where two pairs' measurements differ by over 75%, it ordered them rightly 83% of the time. Through a layer of h-BN it was many orders of magnitude under the one measurement, whose transferred sheet may not have been in clean contact. We found no usable measurement for a conducting liner, a residue or a compound's join."}], "members": [{"member": "Cu(111)", "note": "10:8:10 cells of Cu:Mo:Cu, with their closest rows 6° apart and strains of up to 1.1%. Other forms, in r²SCAN: 1.48 (0.02 J/m² higher).", "r²SCAN": 1.44, "PBEsol": 1.34, "LAK": 1.55}, {"member": "Al-terminated CuAl2(110)", "note": "5:15:5 cells of CuAl2:Mo:CuAl2, with their closest rows 2° apart and strains of up to 3.6%. The given form has 15 atoms added to each lead's perfect face. That takes diffusion, so a real interface needn't reach it. The lower CuAl2 is Al-terminated as cut and when bare, but here its first layer is 14 Al + 1 Cu. The upper CuAl2 is Al-terminated as cut and when bare, but here its first layer is 14 Al + 1 Cu. In r²SCAN, PBEsol and LAK: a crystal's potential in the slab strays from its bulk's by over 0.15 eV somewhere, so the slab may be too short. Other forms, in r²SCAN: 2.36 (0.02 J/m² higher).", "r²SCAN": 2.32, "PBEsol": 2.06, "LAK": 2.6}, {"member": "C54 TiSi2(001)", "note": "4:11:4 cells of TiSi2:Mo:TiSi2, with their closest rows 13° apart and strains of up to 2.6%.", "r²SCAN": 2.63, "PBEsol": 2.59, "LAK": 2.62}, {"member": "Co(0001)"}, {"member": "Ir(111)", "note": "15:14:15 cells of Ir:Mo:Ir, with their closest rows 11° apart and strains of up to 1.4%.", "r²SCAN": 1.68, "PBEsol": 1.57, "LAK": 1.81, "PBEsol+SOC": 1.68}, {"member": "MoSi2(110)", "note": "4:10:4 cells of MoSi2:Mo:MoSi2, with their closest rows 4° apart and strains of up to 0.9%. In r²SCAN, PBEsol and LAK: a crystal has few channels. Other forms, in r²SCAN: 21.3 (0.01 J/m² higher).", "r²SCAN": 20.2, "PBEsol": 18.7, "LAK": 22.2}, {"member": "NiAl(110)", "note": "4:6:4 cells of NiAl:Mo:NiAl, with their closest rows 16° apart and strains of up to 2.5%.", "r²SCAN": 1.85, "PBEsol": 1.73, "LAK": 1.97}, {"member": "NiSi(010)", "note": "3:13:3 cells of NiSi:Mo:NiSi, with their closest rows 1° apart and strains of up to 3.3%. Other forms, in r²SCAN: 2.85 (0.01 J/m² higher).", "r²SCAN": 2.83, "PBEsol": 2.72, "LAK": 2.96}, {"member": "Rh(111)", "note": "6:5:6 cells of Rh:Mo:Rh, with their closest rows 19° apart and strains of up to 3.0%.", "r²SCAN": 1.62, "PBEsol": 1.53, "LAK": 1.73}, {"member": "Ru(0001)", "note": "15:14:15 cells of Ru:Mo:Ru, with their closest rows 11° apart and strains of up to 1.8%.", "r²SCAN": 1.39, "PBEsol": 1.33, "LAK": 1.47}, {"member": "RuAl(110)", "note": "2:4:2 cells of RuAl:Mo:RuAl, with their closest rows 0° apart and strains of up to 3.5%.", "r²SCAN": 5.3, "PBEsol": 4.84, "LAK": 5.89}, {"member": "Si-terminated CoSi2(111)", "note": "8:15:8 cells of CoSi2:Mo:CoSi2, with their closest rows 5° apart and strains of up to 3.0%. Other forms, in r²SCAN: 2.92 (0.03 J/m² higher).", "r²SCAN": 2.65, "PBEsol": 2.6, "LAK": 2.73}, {"member": "W(110)", "note": "4:4:4 cells of W:Mo:W, with their closest rows 0° apart and strains of up to 0.4%.", "r²SCAN": 0.178, "PBEsol": 0.176, "LAK": 0.21, "PBEsol+SOC": 0.247}]}, {"quantity": "the work of adhesion (the least, where several interfaces were parted), in J/m²", "methods_and_checks": ["Plane-wave DFT, at 0 K, with the other methods as single points. Works of adhesion missed our lab check, on 12 similar pairs, nearly all with Cu. Clean cells at 0 K differed from the measurements, most of which were made hot, by 99% of their size on average (10 too high)."], "members": [{"member": "Cu(111)", "note": "10:8:10 cells of Cu:Mo:Cu, with their closest rows 6° apart and strains of up to 1.1%.", "r²SCAN": 3.59, "PBEsol": 3.83, "RPBE": 2.86}, {"member": "Al-terminated CuAl2(110)", "note": "5:15:5 cells of CuAl2:Mo:CuAl2, with their closest rows 2° apart and strains of up to 3.6%. The given form has 15 atoms added to each lead's perfect face. That takes diffusion, so a real interface needn't reach it. The lower CuAl2 is Al-terminated as cut and when bare, but here its first layer is 14 Al + 1 Cu. The upper CuAl2 is Al-terminated as cut and when bare, but here its first layer is 14 Al + 1 Cu.", "r²SCAN": 3.88, "PBEsol": 3.96, "RPBE": 3.21}, {"member": "C54 TiSi2(001)", "note": "4:11:4 cells of TiSi2:Mo:TiSi2, with their closest rows 13° apart and strains of up to 2.6%.", "r²SCAN": 4.1, "PBEsol": 4.33, "RPBE": 3.53}, {"member": "Co(0001)"}, {"member": "Ir(111)", "note": "15:14:15 cells of Ir:Mo:Ir, with their closest rows 11° apart and strains of up to 1.4%.", "r²SCAN": 5.16, "PBEsol": 5.39, "RPBE": 4.39}, {"member": "MoSi2(110)", "note": "4:10:4 cells of MoSi2:Mo:MoSi2, with their closest rows 4° apart and strains of up to 0.9%.", "r²SCAN": 4.3, "PBEsol": 4.59, "RPBE": 3.75}, {"member": "NiAl(110)", "note": "4:6:4 cells of NiAl:Mo:NiAl, with their closest rows 16° apart and strains of up to 2.5%.", "r²SCAN": 3.75, "PBEsol": 3.92, "RPBE": 3.15}, {"member": "NiSi(010)", "note": "3:13:3 cells of NiSi:Mo:NiSi, with their closest rows 1° apart and strains of up to 3.3%.", "r²SCAN": 3.98, "PBEsol": 4.22, "RPBE": 3.34}, {"member": "Rh(111)", "note": "6:5:6 cells of Rh:Mo:Rh, with their closest rows 19° apart and strains of up to 3.0%.", "r²SCAN": 4.88, "PBEsol": 5.12, "RPBE": 4.1}, {"member": "Ru(0001)", "note": "15:14:15 cells of Ru:Mo:Ru, with their closest rows 11° apart and strains of up to 1.8%.", "r²SCAN": 4.97, "PBEsol": 5.25, "RPBE": 4.24}, {"member": "RuAl(110)", "note": "2:4:2 cells of RuAl:Mo:RuAl, with their closest rows 0° apart and strains of up to 3.5%.", "r²SCAN": 5.54, "PBEsol": 5.71, "RPBE": 4.75}, {"member": "Si-terminated CoSi2(111)", "note": "8:15:8 cells of CoSi2:Mo:CoSi2, with their closest rows 5° apart and strains of up to 3.0%.", "r²SCAN": 3.64, "PBEsol": 3.85, "RPBE": 3.06}, {"member": "W(110)", "note": "4:4:4 cells of W:Mo:W, with their closest rows 0° apart and strains of up to 0.4%.", "r²SCAN": 6.57, "PBEsol": 6.71, "RPBE": 5.74}]}]}